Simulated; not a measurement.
{"formula": "CuAlTeSe", "space_group": "Cc", "property": "refractive index and optical absorption", "method": {"name": "r²SCAN by independent particles, moved to HSE06's gap, without excitons, local fields, phonons or spin–orbit coupling", "program": "dft", "known_error": "In our tests on 54 crystals with direct gaps over 1.2 eV, it missed the refractive index measured below the gap by 3% on average, while Abbe numbers were about a quarter too high, and absorption near the edge was often only half the measured."}, "notes": ["If p, d or f levels of Te form a band edge, spin–orbit coupling mixes them, which can shrink the spread between polarisations.", "The onsets share the error of HSE06's gap. In our tests on 80 compounds of Cu or Ag, HSE06 missed the measured gap by 0.35 eV on average, and was usually too narrow.", "The remaining notes are on the crystal's structure and ground state.", "r²SCAN puts Cu's and Ag's filled d levels too high, so such a compound's gap is typically 0.6 to 1.1 eV too narrow, and can close."], "caution": "Some of these results are doubtful; see the notes after them.", "values": {"refractive_index_at_long_wavelengths": 2.69, "electronic_permittivity": 7.25, "refractive_index_at_589_nm": 2.98, "refractive_index_at_589_nm_by_polarisation": {"along b": 2.97, "along a": 2.97, "perpendicular to the ab plane": 2.99}, "birefringence_at_long_wavelengths": 0.009, "birefringence_at_589_nm": 0.021, "abbe_number": null, "onset_of_direct_absorption_at_1_per_μm_eV": 2.34, "onset_above_band_gap_eV": 0.17, "onset_of_direct_absorption_at_10_per_μm_eV": 3.12, "direct_absorption_at_589_nm_per_μm": 0, "efficiency_of_an_ideal_solar_cell_0.5_μm_thick_by_direct_absorption_percent": 15.3}, "structure": {"cell": {"a": 8.228, "b": 8.224, "c": 7.036, "beta": 125}, "sites": [["Cu", "4a", 0, 0.1374, 0], ["Al", "4a", 0.0245, 0.3869, 0.499], ["Te", "4a", 0.1355, 0.1218, 0.7498], ["Se", "4a", 0.1385, 0.3758, 0.2491]], "relaxed_in": "r²SCAN", "starting_structure": "a calculated one from the Open Quantum Materials Database"}, "ground_state": {"method": "r²SCAN", "program": "dft", "energy_above_hull_meV_per_atom": 16, "magnetic_order": "none"}, "notes_on_the_results": {"notes": ["Every transition is moved up by 0.65 eV, which makes the least direct gap 2.17 eV, as in HSE06. That is also its band gap.", "The transition across r²SCAN's least direct gap, at Γ, is allowed: its Kane energy 2|p|²/m is 2.4 eV, as a mean over polarisations.", "Some polarisation reaches 1 per μm at 2.21 eV, and at 2.39 eV all of them do, a spread of 0.18 eV.", "Up to 9 eV, the mean ε₂, smoothed, has peaks of 10 at 4.7 eV and 12 at 6.6 eV.", "The mean index rises by 0.2643 from 656 to 486 nm, for an Abbe number of 7.5, which doesn't count, since the crystal absorbs at or near those wavelengths.", "Sunlight (AM1.5G) offers 11.2 mA/cm² above the band gap of 2.17 eV, of which a film 500 nm thick on a mirror, with no reflection at its front, absorbs 8.9. With only the radiative loss of a perfect absorber with that gap, a film's efficiency would be 15.3%.", "Spin–orbit coupling, which is left out, narrows the least direct gap by 0.11 eV, and may move the onsets by as much. The absorption at 589 nm could then be much stronger."]}, "run_times": {"this_property": ["HSE06 single point with band energies (8 atoms, 60 k-points, bands at 3 k-points): 41 s on 16 vCPUs (AMD EPYC).", "r²SCAN single point with independent-particle optics, 2 runs (8 atoms, 100 k-points): 13 s (1 k-point for the optics, 15 empty bands) and 3.9 min (37 empty bands) on 4 vCPUs (AMD EPYC).", "Together these used 27 vCPU-minutes."]}}